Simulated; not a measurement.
{"formula": "ErMnSn2", "space_group": "Pbam", "property": "orbital make-up of the electronic states", "method": {"name": "r²SCAN, with Löwdin's projections of the states", "program": "our DFT code", "known_error": "In our tests on 61 crystals, our DFT code and VASP agreed within 0.05 eV on a centre and 1 point on a share nine times in ten, but another choice of orbitals often changes a share by 10 to 60% of itself, and typically moves a centre by 0.1 eV, or by 0.3 for an early metal's d and 0.7 for a metal's p."}, "notes": ["Our DFT code projects the states on free atoms' orbitals, made orthogonal by Löwdin's method, and our own script averages over energy, so counts and shares are approximate.", "A shell's centre is the mean energy of the middle 80% of its filled states, over all its element's atoms, and its marks are the means around their 10% and 90% points. Its count includes its share of the bonds, so a formally empty shell has one too.", "Energies are from the Fermi level, and states are counted down to −12 eV, or −17 for Er 5d, Sn 5s and Sn 5p. A shell may have gaps between its marks, so its centre is a mean and needn't be a level. Weight in a distant band can pull a mark far out, and the centre too.", "Densities of states are of both spins, and are converged to about 5%, except beside narrow peaks and in dips. Those at the Fermi level are averaged over about 0.1 eV, so beside a steep edge they take in its tail.", "The rest of the states lies in shells that aren't named, such as most elements' outer s, or in no orbital, as between the atoms. Most metals' empty p shells aren't projected on, so their neighbours' counts and shares take in part of that weight.", "The d shell of Er is wide enough to take in part of the neighbours' states, so its weight in the filled states and at the Fermi level can be too high.", "These states are calculated without spin–orbit coupling, which would split Sn 5p.", "The remaining notes are on the crystal's structure and ground state.", "Er is calculated as trivalent, with its 4f electrons held in the core, so their moment and levels are left out. Its PAW file is pslibrary's, regenerated with an added f projector that was set by agreement with VASP.", "The ground state's values with spin–orbit coupling are our DFT code's without it, plus the changes that VASP finds in r²SCAN, since our DFT code can't add it with our PAW files that hold 4f electrons in the core.", "r²SCAN can give a metal moments that are too large, or that the real one lacks, and can choose the wrong order."], "caution": "The crystal's structure or ground state is in some doubt; see the notes after the results.", "values": {"filled_shells": {"Er 5d": {"electrons_per_atom": 2.3, "centre_eV": -2.36, "lower_mark_eV": -7.0, "upper_mark_eV": -0.4}, "Mn 3d": {"electrons_per_atom": 5.6, "centre_eV": -3.2, "lower_mark_eV": -4.3, "upper_mark_eV": -1.2}, "Sn 5s": {"electrons_per_atom": 1.4, "centre_eV": -7.58, "lower_mark_eV": -9.7, "upper_mark_eV": -3.3}, "Sn 5p": {"electrons_per_atom": 3.0, "centre_eV": -2.79, "lower_mark_eV": -6.3, "upper_mark_eV": -0.8}}, "states_at_the_fermi_level_per_eV_per_atom": 0.56, "mean_states_per_eV_per_atom_in_ranges_from_the_fermi_level": {"−1.5 to 0 eV": 0.56, "−0.3 to 0 eV": 0.47, "0 to 0.3 eV": 0.51, "0 to 1.5 eV": 0.59}, "shares_at_the_fermi_level_percent": {"Mn 3d": 31, "Sn 5p": 29, "Er 5d": 29, "Sn 5s": 4, "the rest": 7}, "states_at_the_fermi_level_per_eV_per_atom_of_its_element": {"Er 5d": 0.65, "Mn 3d": 0.7, "Sn 5s": 0.039, "Sn 5p": 0.33}}, "structure": {"cell": {"a": 10.526, "b": 11.593, "c": 8.887}, "sites": [["Er", "4g", 0.1645, 0.1799, 0], ["Er", "8i", 0.1699, 0.4522, 0.2466], ["Mn", "4e", 0, 0, 0.2432], ["Mn", "8i", 0.0844, 0.7541, 0.2477], ["Sn", "4g", 0.0406, 0.6192, 0], ["Sn", "4g", 0.1325, 0.9, 0], ["Sn", "4h", 0.0352, 0.6213, 0.5], ["Sn", "4h", 0.1245, 0.905, 0.5], ["Sn", "8i", 0.1688, 0.1805, 0.3387]], "relaxed_in": "r²SCAN", "starting_structure": "a calculated one from the Materials Project"}, "ground_state": {"method": "r²SCAN", "program": "our DFT code", "energy_above_hull_meV_per_atom": 0, "magnetic_order_without_4f_moments": "ferromagnetic", "kind_of_order_is_decided_in_this_method": false}, "notes_on_the_results": {"notes": ["Within 1.5 eV of the Fermi level the density of states, per eV and atom and averaged over about 0.1 eV, is highest (0.82) at the upper end of that range. Within 1.5 eV of the Fermi level it is lowest (0.40) at +0.40 eV.", "The remaining notes are on the crystal's structure and ground state.", "The magnetic order is undecided, since the lowest states are too close to rank with confidence."]}, "run_times": {"this_property": ["Our DFT code, r²SCAN single point with density of states (48 atoms, 48 k-points, 336-point k-mesh for the density of states, spin-polarised): 35 min on 16 vCPUs (Intel Xeon)."]}}